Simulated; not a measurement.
{"formula": "Mn2P", "space_group": "P4/nmm", "property": "optical response and colour of a metal", "method": {"name": "r²SCAN", "program": "dft", "known_error": "In our tests on 21 metals, its reflectance near 633 nm missed the measured one by 4 percentage points in the median, but by 19 to 28 in copper, TiN and AuAl₂, and in an earlier test by 38 in VN."}, "notes": ["The spectrum is that of independent particles, without local fields or spin–orbit coupling. The free electrons' damping isn't calculated, but taken as 0.1 eV. The transitions between bands are smeared by 0.1 eV, and their lifetimes, which would smooth peaks and dips, are left out.", "A reflectance is a flat surface's at normal incidence, and the colour is that of its mirror reflection in daylight. They and ε are means over polarisations. The film is free-standing and has that mean ε, and the sunlight is AM1.5G. The sphere is far smaller than the wavelength, and a value for a range is a mean over photon energy.", "These are the figures of the magnetic order that is given, and can change much with that order. The plasma energy and colour can be far off if the moments are false.", "The lowest plasmon is taken as the first energy at which ε₁ rises through zero with an ε₂ under 2, or under 5 if that zero is sharp. The strongest peak of energy loss can lie far higher. Over 8 eV ε₁ often grazes zero, so the plasmon can be many eV wide, and another zero could have counted. Its energy hasn't been tested against measurement.", "The remaining notes are on the crystal's structure and ground state.", "r²SCAN can give a metal moments that are too large, or that the real one lacks, and can choose the wrong order.", "r²SCAN's large moments on Mn made several metals' volumes over 5% too large in our tests."], "values": {"unscreened_plasma_energy_of_free_electrons_eV": 2.41, "least_unscreened_plasma_energy_over_polarisations_eV": 1.27, "polarisation_of_plasmon_and_onset": "across c", "lowest_plasmon_eV": 20.22, "interband_onset_eV": null, "reflectance_percent": {"450 nm": 47, "550 nm": 54, "633 nm": 52, "650 nm": 52}, "permittivity_at_633_nm": {"ε1": 8.5, "ε2": 24}, "interband_ε2": {"0.5 eV": 22, "0.75 eV": 22, "1 eV": 22, "1.25 eV": 29, "1.5 eV": 23, "2 eV": 24, "3 eV": 13, "5 eV": 8.2}, "colour_CIELAB": {"L*": 78, "a*": -1, "b*": 5, "C*": 5}, "sunlight_absorbed_by_an_opaque_piece_percent": 48, "daylight_through_a_10_nm_film_percent": 21, "width_of_hyperbolic_range_eV": 0.0, "absorption_of_a_small_sphere_in_water_um2_per_um3": {"400 to 700 nm": 14, "700 to 1350 nm": 3.9}, "mean_interband_ε2_from_800_to_2500_nm": 23}, "structure": {"origin_choice": 2, "cell": {"a": 3.575, "c": 5.98}, "sites": [["Mn", "2a", 0.75, 0.25, 0], ["Mn", "2c", 0.25, 0.25, 0.3511], ["P", "2c", 0.25, 0.25, 0.7426]], "relaxed_in": "r²SCAN", "starting_structure": "a guess, made by putting other elements into a known structure and scaling its cell"}, "ground_state": {"method": "r²SCAN", "program": "dft", "energy_above_hull_meV_per_atom": 0, "magnetic_order": "antiferromagnetic"}, "notes_on_the_results": {"notes": ["The free electrons' plasma energy is 2.41 eV (2.8 across c and 1.3 along c). The plasmon is given for light polarised across c, where the crystal conducts best. That polarisation's ε₁ first rises through zero at 0.61 eV, but with an ε₂ of 18 that is too damped to count as a plasmon. The lowest zero that is sharp, or has little loss, is the plasmon at 20.22 eV.", "Up to 8 eV, the mean ε₂ of the transitions between bands has a local peak of 29 at 1.2 eV. For light polarised across c, the ε₂ of the transitions between bands is already over 1 at 0.3 eV, the lowest energy that is looked at, so no onset is given. A clear window, in which it stays under 1 just above the plasmon, is looked for only where the plasmon lies under 5 eV.", "The absorption of a small sphere of it in water has no strong, clear peak between 0.5 and 5 eV, but rises to 46 μm² per μm³ by 5 eV. The sphere's plasmon needs ε₁ near −3.5 and a small ε₂.", "From 7.02 eV to 7.57 eV, ε₁ is negative for one polarisation and positive for another, and that is the widest of several such stretches. But to count as hyperbolic it has to be larger in size than ε₂ in both, and no such range is 0.05 eV wide. Within that stretch it comes nearest at 7.32 eV, where ε is 1.4 + 7.5i across c and −0.47 + 7.8i along c."]}, "run_times": {"this_property": ["r²SCAN single point with independent-particle optics (12 atoms, 588 k-points, 147-point k-mesh for the optics, 160 bands, k·p interpolation between the k-points, spin-polarised): 75 s on 16 vCPUs (Intel Xeon)."]}}